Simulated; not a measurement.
{"formula": "Y3ScC2Se2", "space_group": "P3m1", "property": "relaxed structure and formation energy", "method": {"name": "r²SCAN", "program": "dft", "known_error": "On compounds other than oxides and halides in our tests, it missed measured formation enthalpies by 0.06 eV per atom and volumes by 1.6% on average. Its competing phases and elements may have used any of our builds. Put on one zero, their energies agreed within 0.13 meV per atom in nine of ten, but about one magnetic run in fifty ended in another state."}, "notes": ["A learned potential took the relaxation's first steps, and DFT finished it. No distortion of lower symmetry was looked for, except any that an order of spins or orbitals brings, so the crystal may be unstable against one.", "The hull is built from a list of measured and predicted phases of these elements, in the same method. Most of those were relaxed by a learned potential and then loosely by DFT, which in a few left the potential's cell as it was.", "In our tests the cohesive energies of 22 transition metals missed by 0.4 eV per atom on average, and a compound carries its elements' errors in proportion.", "A label such as Y1 counts that element's sites, in the structure's order.", "Our list of phases has no other structure of this formula, so none was compared."], "caution": "Some of these results are doubtful; see the notes after them.", "values": {"formation_energy_eV_per_atom": -1.372, "energy_above_hull_meV_per_atom": 32, "cohesive_energy_eV_per_atom": 5.96, "band_gap_eV": 0.12, "gap_is_direct": false, "least_direct_gap_eV": 0.67, "density_g_per_cm3": 5.3, "volume_Å3_per_atom": 19.33, "magnetic_order": "none", "dimensions_of_bonding": 3, "is_polar": true, "nearest_neighbours_Å": {"Sc–C": 2.45, "Y–C": 2.51, "Sc–Se": 2.8, "Y–Se": 2.93}, "neighbours": {"Y1": "3 C at 2.51 Å, 3 Se at 2.93 Å and 3 Sc at 3.30 Å [YC₃Se₃ octahedron, angles 78 to 95°]", "Y2 and Y3": "3 C at 2.52 to 2.53 Å, 3 Se at 2.93 to 2.94 Å and 3 Y at 3.43 Å [YC₃Se₃ octahedron, angles 78 to 95°]", "Sc": "3 C at 2.45 Å, 3 Se at 2.80 Å and 3 Y at 3.30 Å [ScC₃Se₃ octahedron, angles 83 to 98°]", "C1": "6 Y (3 at 2.52 and 3 at 2.53 Å)", "C2": "3 Sc at 2.45 Å and 3 Y at 2.51 Å", "Se1": "3 Sc at 2.80 Å and 3 Y at 2.94 Å", "Se2": "6 Y at 2.93 Å"}, "shortest_distances_of_other_pairs_Å": {"Sc–Sc": 3.71}, "lowest_mixture_of_other_formulas": [{"formula": "Y2CSe", "space_group": "R-3m", "share_of_atoms": 0.75, "formation_energy_eV_per_atom": -1.41, "structure_is_from": "Alexandria"}, {"formula": "Sc2CSe", "space_group": "P6_3/mmc", "share_of_atoms": 0.25, "formation_energy_eV_per_atom": -1.387, "structure_is_from": "OQMD"}], "energy_above_that_mixture_meV_per_atom": 32}, "structure": {"cell": {"a": 3.705, "c": 13.01}, "sites": [["Y", "1a", 0, 0, 0], ["Y", "1a", 0, 0, 0.3073], ["Y", "1b", "1/3", "2/3", 0.5132], ["Sc", "1b", "1/3", "2/3", 0.8064], ["C", "1c", "2/3", "1/3", 0.4105], ["C", "1c", "2/3", "1/3", 0.8985], ["Se", "1a", 0, 0, 0.668], ["Se", "1b", "1/3", "2/3", 0.154]], "relaxed_in": "r²SCAN", "before_relaxation": {"source": "a calculated one from the Open Quantum Materials Database", "space_group": "P3m1", "cell": {"a": 3.708, "c": 13.047}, "sites": [["Y", "1a", 0, 0, 0], ["Y", "1a", 0, 0, 0.3073], ["Y", "1b", "1/3", "2/3", 0.5131], ["Sc", "1b", "1/3", "2/3", 0.8068], ["C", "1c", "2/3", "1/3", 0.4107], ["C", "1c", "2/3", "1/3", 0.8984], ["Se", "1a", 0, 0, 0.6682], ["Se", "1b", "1/3", "2/3", 0.1538]]}}, "notes_on_the_results": {"notes": ["With a gap as narrow as this crystal's, r²SCAN can put the wrong valley lowest, as it does in Ge.", "Through its 3 C and 3 Se, Y1 shares a face with 1 Y, edges with 6 Y and 3 Sc, and corners with 6 Y (Y–Se–Y 137°) and 3 Sc. Through its 3 C and 3 Se, Y2 shares a face with 1 Y, edges with 9 Y, and corners with 9 Y (Y–C/Se–Y 137 to 180°). Through its 3 C and 3 Se, Y3 shares a face with 1 Sc, edges with 9 Y, and corners with 3 Y (Y–C–Y 180°) and 6 Sc. Through its 3 C and 3 Se, Sc shares a face with 1 Y, edges with 3 Y and 6 Sc, and corners with 9 Y.", "The formation energy is relative to hcp Y (ferromagnetic in r²SCAN, unlike the real metal; the moments lower that metal by about 40 meV per Y atom), hcp Sc (ferromagnetic in r²SCAN, unlike the real metal; the moments lower that metal by about 40 meV per Sc atom), graphite and trigonal Se.", "No moments survive from a start with parallel spins.", "The band gap is indirect, from Γ to M. The least direct gap lies at M.", "In r²SCAN, a gap as narrow as this crystal's is often half the real one, or less."]}, "run_times": {"relaxation_and_ground_state": ["The learned potential PET-MAD, first guess at the structure, which DFT may not use (8 atoms): 11 s on 4 vCPUs (AMD EPYC).", "r²SCAN single point, 5 runs (8 atoms): from 7 s (98 k-points, light settings) to 12 s (72 k-points, spin-polarised) on 4 vCPUs (AMD EPYC), summing to 49 s.", "r²SCAN relaxation (8 atoms, 300 k-points, 5 steps): 8 s on 16 vCPUs (AMD EPYC).", "r²SCAN single point with band energies, 2 runs (8 atoms, 225 k-points): 13 s (bands at 27 k-points) and 21 s (bands at 111 k-points) on 4 vCPUs (AMD EPYC).", "Together these used 8.4 vCPU-minutes."]}}